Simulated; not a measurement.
{"formula": "Ru3Rh", "space_group": "Pmmn", "property": "electric field gradients and quadrupole couplings", "method": {"name": "r²SCAN", "program": "dft", "known_error": "In our tests on 74 crystals, 83 quadrupole couplings of various elements lay typically 10% from the measured ones, and within 25% four times in five, though small ones can be far off."}, "notes": ["The gradients are for atoms at rest. Vzz is the tensor's principal value of largest size. A coupling is the size of eQVzz/h, for the isotope's tabulated quadrupole moment Q (Stone, IAEA, INDC(NDS)-0833, 2021). A site's number counts its element's sites in the structure's order."], "caution": "Some of these results are doubtful; see the notes after them.", "structure": {"origin_choice": 2, "cell": {"a": 4.27, "b": 5.408, "c": 4.688}, "sites": [["Ru", "2a", 0.25, 0.25, 0.1693], ["Ru", "4e", 0.25, 0.0003, 0.6664], ["Rh", "2b", 0.25, 0.75, 0.1642]], "relaxed_in": "r²SCAN", "starting_structure": "a calculated one from the Alexandria database"}, "values": {"sites": {"Ru1": {"Vzz_1e21_V_per_m2": 0.51, "asymmetry": 0.27, "Vzz_axis": "along b (towards a neighbouring Rh)", "isotope": "101Ru", "quadrupole_coupling_size_MHz": 5.65, "highest_NQR_line_MHz": 1.67}, "Ru2": {"Vzz_1e21_V_per_m2": 0.3, "asymmetry": 0.8, "Vzz_axis": "along its bonds to Rh and Ru", "isotope": "101Ru", "quadrupole_coupling_size_MHz": 3.37, "highest_NQR_line_MHz": 0.919}, "Rh": {"Vzz_1e21_V_per_m2": null}}}, "ground_state": {"method": "r²SCAN", "program": "dft", "energy_above_hull_meV_per_atom": 13, "magnetic_order": "none"}, "notes_on_the_results": {"notes": ["In 10²¹ V/m², Vzz comes out as +0.15 (asymmetry 0.76) at Rh. That isn't given as a value, since it changes much with the k-points.", "At Ru1, a coarser mesh of k-points changes the gradient by 11%.", "At Ru2, a coarser mesh of k-points changes the gradient by 15%.", "By Löwdin's projections, Ru1's d orbitals hold 7.18 electrons, and dxy + dx²−y² − (dxz + dyz)/2 − dz² is −0.02, with z along the axis of Vzz; Ru2's d orbitals hold 7.18 electrons, and dxy + dx²−y² − (dxz + dyz)/2 − dz² is −0.03, with z along the axis of Vzz. These counts move charge from anions to cations, so they compare only between sites with like neighbours, and to about 0.03 electron. A positive imbalance makes Vzz more positive, but uneven p orbitals, which aren't counted, often outweigh it.", "Where the asymmetry is near 1, Vzz's sign and axis say little."]}, "run_times": {"this_property": ["r²SCAN single point with electric field gradients, 2 runs (8 atoms): 18 s (1,760 k-points) and 26 s (3,640 k-points) on 16 vCPUs (Intel Xeon).", "r²SCAN single point (8 atoms, 864 k-points): 31 s on 4 vCPUs (Intel Xeon).", "Together these used 14 vCPU-minutes."]}}